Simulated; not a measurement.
{"formula": "Cs4Zr3Se14", "space_group": "C2/c", "property": "spin–orbit splittings at the band edges", "method": {"name": "r²SCAN with spin–orbit coupling", "program": "dft", "known_error": "In our tests on 11 semiconductors with no atom heavier than tellurium, r²SCAN's split-off energies were typically 5% under the measured ones (in Carrier and Wei, arXiv:cond-mat/0403409), while its gaps are usually too narrow, and its spin splittings have had only one test against measurement (Sakano et al., arXiv:1205.3005)."}, "notes": ["The bands, and so the gap, were made self-consistent with spin–orbit coupling, with no atom moved.", "The crystal has an inversion, which with time reversal keeps every level twofold, so no band's spins are split.", "Coordinates of k are in the reciprocal axes of the conventional cell.", "The remaining notes are on the crystal's structure and ground state.", "The gap in r²SCAN+rVV10 is typically 20 to 30% too narrow, by our tests."], "structure": {"cell": {"a": 22.662, "b": 8.846, "c": 14.317, "beta": 110.75}, "sites": [["Cs", "8f", 0.0613, 0.2506, 0.1526], ["Cs", "8f", 0.2043, 0.3223, 0.61], ["Zr", "4e", 0, 0.744, 0.25], ["Zr", "8f", 0.1674, 0.2517, 0.9155], ["Se", "8f", 0.0414, 0.3353, 0.6007], ["Se", "8f", 0.0637, 0.9126, 0.4222], ["Se", "8f", 0.0807, 0.4821, 0.8704], ["Se", "8f", 0.1015, 0.1439, 0.7159], ["Se", "8f", 0.1464, 0.0537, 0.3951], ["Se", "8f", 0.1749, 0.483, 0.3352], ["Se", "8f", 0.2185, 0.2807, 0.1058]], "relaxed_in": "r²SCAN+rVV10", "starting_structure": "a measured one from the Crystallography Open Database"}, "values": {"r²SCAN_gap_without_the_coupling_eV": 1.75, "r²SCAN_gap_with_the_coupling_eV": 1.74, "valence_top_at": "Γ", "conduction_bottom_at": "near k = (0.29, 0.37, −0.29)", "valence_spin_splitting_meV": 0, "valence_spin_splitting_coefficient_α_eV_Å": 0, "conduction_spin_splitting_meV": 0, "conduction_spin_splitting_coefficient_α_eV_Å": 0}, "ground_state": {"method": "r²SCAN+rVV10", "program": "dft", "energy_above_hull_meV_per_atom": 0, "magnetic_order": "none"}, "notes_on_the_results": {"notes": ["Without the coupling, neither edge is a threefold level that lies clear of the other bands, so no split-off energy is given."]}, "run_times": {"this_property": ["r²SCAN single point, 2 runs (42 atoms): 11 s (9 k-points) and 33 s (36 k-points) on 16 vCPUs (Intel Xeon).", "r²SCAN single point with band energies, 2 runs (42 atoms, 9 k-points): 29 s (bands at 13 k-points) and 73 s (bands at 50 k-points) on 16 vCPUs (Intel Xeon).", "r²SCAN+SOC single point with band energies (42 atoms, 9 k-points, with a search for the band edges over many further k-points): 1.8 min on 16 vCPUs (Intel Xeon).", "Together these used 68 vCPU-minutes."]}}